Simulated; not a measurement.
{"formula": "Li2PbSiSeS3", "space_group": "Cm", "property": "relaxed structure and formation energy", "method": {"name": "r²SCAN", "program": "dft", "known_error": "On compounds other than oxides and halides in our tests, it missed measured formation enthalpies by 0.06 eV per atom and volumes by 1.6% on average. Its competing phases and elements may have used any of our builds. Put on one zero, their energies agreed within 0.13 meV per atom in nine of ten, but about one magnetic run in fifty ended in another state."}, "notes": ["A learned potential took the relaxation's first steps, and DFT finished it. No distortion of lower symmetry was looked for, except any that an order of spins or orbitals brings, so the crystal may be unstable against one.", "The values with spin–orbit coupling rest on a further run, with no atom moved. All the others leave it out. In our tests on four compounds of Pb, formation energies lay 0.12 eV per atom below measured enthalpies on average without the coupling, and 0.03 below with it.", "The hull is built from a list of measured and predicted phases of these elements, in the same method. Most of those were relaxed by a learned potential and then loosely by DFT, which in a few left the potential's cell as it was.", "Without spin–orbit coupling, which lowers free atoms of Tl, Pb, Bi and Po, the cohesive energy is too high.", "A label such as S1 counts that element's sites, in the structure's order.", "Our list of phases has no other structure of this formula, so none was compared.", "The gap in r²SCAN is typically 20 to 30% too narrow, by our tests.", "With spin–orbit coupling a gap in r²SCAN is usually too narrow, so it needn't be nearer the real one than the gap without."], "structure": {"cell": {"a": 7.922, "b": 9.161, "c": 6.066, "beta": 129.62}, "sites": [["Li", "4b", 0, 0.2417, 0], ["Pb", "2a", 0.5013, 0, 0.521], ["Si", "2a", 0.9707, 0, 0.4809], ["Se", "2a", 0.3316, 0, 0.8786], ["S", "2a", 0.9397, 0, 0.1056], ["S", "4b", 0.3229, 0.3094, 0.4926]], "relaxed_in": "r²SCAN", "before_relaxation": {"source": "a calculated one from the Open Quantum Materials Database", "space_group": "Cm", "cell": {"a": 7.874, "b": 9.175, "c": 6.062, "beta": 129.57}, "sites": [["Li", "4b", 0, 0.2413, 0], ["Pb", "2a", 0.4959, 0, 0.5144], ["Si", "2a", 0.9709, 0, 0.4831], ["Se", "2a", 0.3354, 0, 0.8857], ["S", "2a", 0.9438, 0, 0.109], ["S", "4b", 0.321, 0.3088, 0.4935]]}}, "values": {"formation_energy_eV_per_atom": -1.051, "energy_above_hull_meV_per_atom": 24, "cohesive_energy_eV_per_atom": 3.8, "band_gap_eV": 2.45, "gap_is_direct": false, "least_direct_gap_eV": 2.53, "density_g_per_cm3": 4.16, "volume_Å3_per_atom": 21.19, "magnetic_order": "none", "formation_energy_with_spin_orbit_eV_per_atom": -1.017, "band_gap_with_spin_orbit_eV": 1.58, "least_direct_gap_with_spin_orbit_eV": 1.68, "dimensions_of_bonding": 3, "is_polar": true, "nearest_neighbours_Å": {"Si–S": 2.13, "Si–Se": 2.28, "Li–S": 2.44, "Pb–S": 2.99}, "neighbours": {"Li": "3 S (1 at 2.44, 1 at 2.47 and 1 at 2.48 Å) and 1 Se at 2.58 Å [LiS₃Se, with angles of 92 to 151°]", "Pb": "6 S at 2.99 to 3.44 Å and 2 Se at 3.20 and 3.21 Å [PbS₆Se₂ triangular dodecahedron]", "Si": "3 S at 2.13 Å and 1 Se at 2.28 Å [SiS₃Se tetrahedron]", "Se": "1 Si at 2.28 Å, 2 Li at 2.58 Å and 2 Pb at 3.20 and 3.21 Å", "S1": "1 Si at 2.13 Å, 2 Li at 2.44 Å and 2 Pb at 2.99 and 3.44 Å", "S2": "1 Si at 2.13 Å, 2 Li at 2.47 and 2.48 Å and 2 Pb at 3.12 and 3.18 Å"}, "shortest_distances_of_other_pairs_Å": {"Li–Si": 3.73, "Li–Pb": 3.75, "Pb–Si": 3.88, "Li–Li": 3.96}, "lowest_mixture_of_other_formulas": [{"formula": "Li2SiS3", "space_group": "Cmc2_1", "share_of_atoms": 0.75, "formation_energy_eV_per_atom": -1.208, "structure_is_from": "the Materials Project"}, {"formula": "PbSe", "space_group": "Fm-3m", "share_of_atoms": 0.25, "formation_energy_eV_per_atom": -0.676, "structure_is_from": "the Materials Project"}], "energy_above_that_mixture_meV_per_atom": 24}, "notes_on_the_results": {"notes": ["Through its 1 Se and 3 S, Li shares edges with 4 Pb, and corners with 4 Li (Li–S/Se–Li 131 to 142°) and 4 Si. Through its 2 Se and 6 S, Pb shares edges with 8 Li and 2 Si, and corners with 8 Pb and 4 Si. Through its 1 Se and 3 S, Si shares edges with 2 Pb, and corners with 8 Li and 4 Pb.", "The formation energy is relative to bcc Li, fcc Pb, diamond Si, trigonal Se and orthorhombic S₈.", "No moments survive from a start with parallel spins.", "The band gap is indirect, from the zone-boundary point k = (0.5, 0.5, −0.5) to a point near k = (0.16, 0.72, 0.26). The least direct gap lies at a point near k = (0.24, 0.62, −0.43). Here k is in the reciprocal axes of the conventional cell."]}, "run_times": {"relaxation_and_ground_state": ["The learned potential PET-MAD, first guess at the structure, which DFT may not use (8 atoms): 12 s on 4 vCPUs (Intel Xeon).", "r²SCAN single point, 2 runs (8 atoms): 6 s (45 k-points) and 14 s (60 k-points, spin-polarised) on 4 vCPUs (Intel Xeon).", "r²SCAN relaxation (8 atoms, 60 k-points, 7 steps): 18 s on 4 vCPUs (Intel Xeon).", "r²SCAN relaxation (8 atoms, 6×6×6 k-mesh, 5 steps): 20 s on 16 vCPUs (Intel Xeon).", "r²SCAN single point with band energies, 4 runs (8 atoms, 60 k-points): from 11 s (bands at 16 k-points) to 22 s (bands at 135 k-points) on 4 vCPUs (Intel Xeon), summing to 57 s.", "r²SCAN+SOC single point with band energies, 2 runs (8 atoms, 45 k-points): 4 s (with a search for the band edges over many further k-points) and 6 s (bands at 12 k-points) on 16 vCPUs (AMD EPYC).", "Together these used 15 vCPU-minutes."]}}